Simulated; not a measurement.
{"formula": "Cs2PbCl4", "space_group": "I4/mmm", "property": "band gap", "method": {"name": "HSE06, without phonons or spin–orbit coupling, but for the values that name the coupling", "program": "dft", "known_error": "In our tests on ten halides of Tl or Pb, HSE06 without spin–orbit coupling missed the measured gap by 0.3 eV on average, either way."}, "notes": ["The change that spin–orbit coupling makes to the gap is from HSE06 made self-consistent with it.", "If this is a halide perovskite, its gap with the coupling is far too narrow: in our tests by 0.5 eV with germanium, and in static cubic cells by 1.1 to 2.1 with tin and 1.5 with lead.", "Coordinates of k are in the reciprocal axes of the conventional cell."], "structure": {"cell": {"a": 5.591, "c": 17.233}, "sites": [["Cs", "4e", 0, 0, 0.3604], ["Pb", "2a", 0, 0, 0], ["Cl", "4c", 0, 0.5, 0], ["Cl", "4e", 0, 0, 0.1656]], "relaxed_in": "r²SCAN+rVV10", "starting_structure": "a calculated one, made by putting other elements into a structure from the Materials Project or the Crystallography Open Database and relaxing it with the learned potential PET-OMat"}, "values": {"band_gap_eV": 3.29, "gap_type": "direct", "valence_top_at": "zone-boundary point k = (0.5, 0.5, 0)", "conduction_bottom_at": "zone-boundary point k = (0.5, 0.5, 0)", "least_direct_gap_eV": 3.29, "band_gap_with_spin_orbit_eV": 2.36, "least_direct_gap_with_spin_orbit_eV": 2.36}, "ground_state": {"method": "r²SCAN+rVV10", "program": "dft", "energy_above_hull_meV_per_atom": 31, "band_gap_eV": 2.88, "band_gap_with_spin_orbit_eV": 1.97, "magnetic_order": "none"}, "run_times": {"this_property": ["HSE06 single point with band energies, 2 runs (7 atoms, bands at 1 k-point): 8 s (3×3×3 k-mesh) and 14 s (32 k-points) on 16 vCPUs (Intel Xeon).", "HSE06+SOC single point with band energies (7 atoms, 3×3×3 k-mesh, bands at 1 k-point): 56 s on 16 vCPUs (Intel Xeon).", "Together these used 21 vCPU-minutes."]}}